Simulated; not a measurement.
{"formula": "Li7SbO6", "space_group": "R3", "property": "shifts of the vibrations at Γ with pressure", "method": {"name": "harmonic modes at Γ, from force constants by perturbation theory in r²SCAN, in cells with 2% less and more volume, with the shape and atoms relaxed", "program": "The DFT code, with our own scripts for the modes and their slopes", "known_error": "In our tests on 14 insulators without moments, half of 62 measured slopes, all under 10 cm⁻¹ per GPa, were met within 0.4, and nine in ten within 1.1."}, "notes": ["A Grüneisen parameter is −d ln ν/d ln V, and a slope is that times the frequency over the bulk modulus, both at zero pressure and 0 K.", "Polar modes are taken at their transverse frequencies.", "In our tests, two codes' Grüneisen parameters differed by up to 0.15 for lines above 170 cm⁻¹, and mostly by up to 0.4 for those from 90 to 150, and none under 90 was compared.", "The values leave out spin–orbit coupling.", "The remaining notes are on the crystal's structure and ground state.", "A real form can lie above another if it is made at high pressure or temperature. DFT can also misrank two forms, as r²SCAN puts rutile above anatase, and hcp Co above bcc.", "The gap in r²SCAN is typically 20 to 30% too narrow, by our tests."], "values": {"highest_mode_slope_cm-1_per_GPa": 8.8, "highest_mode_gruneisen_parameter": 1.24, "least_gruneisen_parameter_of_modes_from_50_cm-1": 0.81, "modes": [{"frequency_cm-1": 191, "symmetry": "E", "allowed_in": "Raman and infrared", "gruneisen_parameter": 1.56, "slope_cm-1_per_GPa": 3.0, "kinetic_energy_and_motion": "O 63%, Li 37%"}, {"frequency_cm-1": 243, "symmetry": "E", "allowed_in": "Raman and infrared", "gruneisen_parameter": 1.01, "slope_cm-1_per_GPa": 2.5, "kinetic_energy_and_motion": "Li 53%, O 32%, Sb 15%"}, {"frequency_cm-1": 247, "symmetry": "A", "allowed_in": "Raman and infrared", "gruneisen_parameter": 1.76, "slope_cm-1_per_GPa": 4.4, "kinetic_energy_and_motion": "Li 62%, O 29%"}, {"frequency_cm-1": 277, "symmetry": "E", "allowed_in": "Raman and infrared", "gruneisen_parameter": 1.06, "slope_cm-1_per_GPa": 3.0, "kinetic_energy_and_motion": "Li 60%, O 33%"}, {"frequency_cm-1": 306, "symmetry": "E", "allowed_in": "Raman and infrared", "gruneisen_parameter": 1.21, "slope_cm-1_per_GPa": 3.8, "kinetic_energy_and_motion": "Li 54%, O 37%"}, {"frequency_cm-1": 324, "symmetry": "A", "allowed_in": "Raman and infrared", "gruneisen_parameter": 1.25, "slope_cm-1_per_GPa": 4.1, "kinetic_energy_and_motion": "O 57%, Li 34%"}, {"frequency_cm-1": 342, "symmetry": "A", "allowed_in": "Raman and infrared", "gruneisen_parameter": 0.93, "slope_cm-1_per_GPa": 3.2, "kinetic_energy_and_motion": "O 61%, Li 23%, Sb 16%"}, {"frequency_cm-1": 346, "symmetry": "E", "allowed_in": "Raman and infrared", "gruneisen_parameter": 1.37, "slope_cm-1_per_GPa": 4.8, "kinetic_energy_and_motion": "Li 51%, O 43%; stretches Li–O"}, {"frequency_cm-1": 359, "symmetry": "A", "allowed_in": "Raman and infrared", "gruneisen_parameter": 1.19, "slope_cm-1_per_GPa": 4.3, "kinetic_energy_and_motion": "O 87%"}, {"frequency_cm-1": 386, "symmetry": "A", "allowed_in": "Raman and infrared", "gruneisen_parameter": 1.51, "slope_cm-1_per_GPa": 5.9, "kinetic_energy_and_motion": "Li 61%, O 31%"}, {"frequency_cm-1": 389, "symmetry": "E", "allowed_in": "Raman and infrared", "gruneisen_parameter": 1.3, "slope_cm-1_per_GPa": 5.1, "kinetic_energy_and_motion": "Li 62%, O 31%"}, {"frequency_cm-1": 432, "symmetry": "E", "allowed_in": "Raman and infrared", "gruneisen_parameter": 1.37, "slope_cm-1_per_GPa": 6.0, "kinetic_energy_and_motion": "O 60%, Li 40%; stretches Li–O"}, {"frequency_cm-1": 439, "symmetry": "A", "allowed_in": "Raman and infrared", "gruneisen_parameter": 1.79, "slope_cm-1_per_GPa": 8.0, "kinetic_energy_and_motion": "Li 70%, O 30%; stretches Li–O"}, {"frequency_cm-1": 444, "symmetry": "A", "allowed_in": "Raman and infrared", "gruneisen_parameter": 1.39, "slope_cm-1_per_GPa": 6.2, "kinetic_energy_and_motion": "Li 77%, O 22%; stretches Li–O"}, {"frequency_cm-1": 449, "symmetry": "E", "allowed_in": "Raman and infrared", "gruneisen_parameter": 1.26, "slope_cm-1_per_GPa": 5.7, "kinetic_energy_and_motion": "O 59%, Li 40%; stretches Li–O"}, {"frequency_cm-1": 477, "symmetry": "A", "allowed_in": "Raman and infrared", "gruneisen_parameter": 0.81, "slope_cm-1_per_GPa": 3.9, "kinetic_energy_and_motion": "Li 60%, O 37%"}, {"frequency_cm-1": 483, "symmetry": "E", "allowed_in": "Raman and infrared", "gruneisen_parameter": 1.3, "slope_cm-1_per_GPa": 6.4, "kinetic_energy_and_motion": "Li 73%, O 27%; stretches Li–O"}, {"frequency_cm-1": 519, "symmetry": "A", "allowed_in": "Raman and infrared", "gruneisen_parameter": 0.98, "slope_cm-1_per_GPa": 5.2, "kinetic_energy_and_motion": "Li 76%, O 23%"}, {"frequency_cm-1": 539, "symmetry": "E", "allowed_in": "Raman and infrared", "gruneisen_parameter": 1.2, "slope_cm-1_per_GPa": 6.6, "kinetic_energy_and_motion": "O 81%, Li 19%"}, {"frequency_cm-1": 574, "symmetry": "A", "allowed_in": "Raman and infrared", "gruneisen_parameter": 1.47, "slope_cm-1_per_GPa": 8.6, "kinetic_energy_and_motion": "Li 73%, O 26%; stretches Li–O"}, {"frequency_cm-1": 576, "symmetry": "E", "allowed_in": "Raman and infrared", "gruneisen_parameter": 1.58, "slope_cm-1_per_GPa": 9.3, "kinetic_energy_and_motion": "Li 83%, O 17%; stretches Li–O"}, {"frequency_cm-1": 581, "symmetry": "A", "allowed_in": "Raman and infrared", "gruneisen_parameter": 0.83, "slope_cm-1_per_GPa": 4.9, "kinetic_energy_and_motion": "Li 69%, O 31%"}, {"frequency_cm-1": 599, "symmetry": "E", "allowed_in": "Raman and infrared", "gruneisen_parameter": 0.96, "slope_cm-1_per_GPa": 5.8, "kinetic_energy_and_motion": "O 46%, Li 46%"}, {"frequency_cm-1": 615, "symmetry": "A", "allowed_in": "Raman and infrared", "gruneisen_parameter": 1.24, "slope_cm-1_per_GPa": 7.8, "kinetic_energy_and_motion": "Li 49%, O 46%"}, {"frequency_cm-1": 656, "symmetry": "E", "allowed_in": "Raman and infrared", "gruneisen_parameter": 1.56, "slope_cm-1_per_GPa": 10.4, "kinetic_energy_and_motion": "Li 63%, O 36%; stretches Li–O"}, {"frequency_cm-1": 700, "symmetry": "A", "allowed_in": "Raman and infrared", "gruneisen_parameter": 1.24, "slope_cm-1_per_GPa": 8.8, "kinetic_energy_and_motion": "O 83%, Li 15%"}], "bulk_modulus_GPa": 98, "percent_change_of_axes_for_1_percent_of_volume": {"a": 0.35, "c": 0.3}}, "structure": {"cell": {"a": 5.535, "c": 14.513}, "sites": [["Li", "3a", 0, 0, 0], ["Li", "9b", 0.0058, 0.3906, 0.4609], ["Li", "9b", 0.0161, 0.7322, 0.565], ["Sb", "3a", 0, 0, 0.3475], ["O", "9b", 0.0484, 0.6738, 0.0962], ["O", "9b", 0.0573, 0.3538, 0.9325]], "relaxed_in": "r²SCAN", "starting_structure": "a calculated one from the Materials Project"}, "ground_state": {"method": "r²SCAN", "program": "dft", "energy_above_hull_meV_per_atom": 23, "magnetic_order": "none"}, "notes_on_the_results": {"notes": ["A separate calculation of its harmonic spectrum, by frozen waves, found no imaginary mode at its own wavevectors.", "The remaining notes are on the crystal's structure and ground state.", "Another structure of this formula, one from the Materials Project in space group P1, lies 17 meV per atom below the crystal."]}, "run_times": {"this_property": ["r²SCAN relaxation in a fixed cell, 5 runs (14 atoms, 7×7×7 k-mesh): from 9 s (1 step) to 14 s (4 steps) on 16 vCPUs (AMD EPYC), summing to 61 s.", "r²SCAN DFPT Γ-point phonons with their ground state, 3 runs (14 atoms, 4×4×4 k-mesh): 21 to 25 s each on 16 vCPUs (Intel Xeon), summing to 69 s.", "Together these used 35 vCPU-minutes."]}}